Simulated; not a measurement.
{"formula": "InSbS3", "space_group": "Pnma", "property": "point defect", "of": {"defect": "S on Sb's site"}, "method": {"name": "r²SCAN+rVV10 supercell at one k-point, searched from several starting structures in PBEsol, corrected for its size, and set against HSE06's band edges, with the energies of the states that are stable or nearly so from a larger supercell of 120 atoms", "program": "VASP 6.6.1, with our DFT code for the band edges and the permittivity, and pydefect 0.10.1 for the correction", "known_error": "This sort of defect wasn't checked systematically, but donors' levels deeper than 0.1 eV were 0.4 eV from measured ones on average, and anion vacancies' 0.6 eV; formation energies were 0.5 eV off for Schottky and Frenkel pairs, nearly all in halides, and a like calculation of neutral oxygen vacancies was 0.8 eV off; those tests had no larger supercell."}, "notes": ["Charges from +1 to −1 were calculated, in a supercell of 60 atoms whose images lie 10.1 Å apart. There, at one mean-value k-point, away from Γ, VASP relaxed eleven defect structures with PBEsol, and then, with r²SCAN+rVV10, the best at each charge that the defect held. A relaxation stops, often at its first step in the second functional, once it is predicted to gain under 4 meV more in the first or 8 meV in the second, and that gain is counted. One that runs out of steps may have up to 50 meV left. The size correction (after Kumagai and Oba) uses a static permittivity of 16 to 37 by axis.", "The remaining notes are on the crystal's structure and ground state.", "The gap in r²SCAN+rVV10 is typically 20 to 30% too narrow, by our tests."], "caution": "Some of these results are doubtful; see the notes after them.", "values": {"host_band_gap_eV": 2.14, "stable_charges": [1, 0, -1], "transition_levels": [{"charges": "+1/0", "above_valence_band_eV": 0.91, "below_conduction_band_eV": 1.22}, {"charges": "0/-1", "above_valence_band_eV": 0.93, "below_conduction_band_eV": 1.2}], "formation_energy_with_fermi_level_at_valence_band_top_eV": {"+1": 0.39, "0": 1.3, "-1": 2.23}, "formation_energy_with_fermi_level_in_mid_gap_eV": 1.16, "growth_for_these_energies": {"favours_the_defect": "most", "chemical_potentials_from_elements_at_0_K_eV": {"S": 0.0, "Sb": -0.85}, "in_equilibrium_with": ["elemental S", "solid In₂S₃ from the Materials Project"]}, "opposite_growth": {"chemical_potentials_from_elements_at_0_K_eV": {"S": -0.57, "Sb": 0.0}, "in_equilibrium_with": ["elemental Sb", "solid In₂S₃ from the Materials Project"], "adds_to_formation_energy_eV": 1.42}, "unpaired_electrons": {"+1": 0, "0": 1, "-1": 0}, "capture_of_a_carrier": {"charge_before": 0, "captures": "electron", "zero_phonon_line_eV": 1.2, "relaxation_energy_eV": 0.42, "mean_phonon_energy_meV": 24, "huang_rhys_factor": 17.7, "classical_barrier_to_nonradiative_capture_eV": 0.37, "emission_peak_if_radiative_eV": 0.78, "emission_width_at_300_K_eV": 0.36}}, "structure": {"cell": {"a": 9.325, "b": 3.824, "c": 13.277}, "sites": [["In", "4c", 0.1526, 0.25, 0.0438], ["Sb", "4c", 0.0268, 0.25, 0.6505], ["S", "4c", 0.001, 0.25, 0.8833], ["S", "4c", 0.1587, 0.25, 0.484], ["S", "4c", 0.3094, 0.25, 0.2082]], "relaxed_in": "r²SCAN+rVV10", "starting_structure": "a calculated one from the Materials Project"}, "ground_state": {"method": "r²SCAN+rVV10", "program": "our DFT code", "energy_above_hull_meV_per_atom": 0, "magnetic_order": "none"}, "notes_on_the_results": {"notes": ["Aligned by the mean electrostatic potential, HSE06's valence-band top lies 0.30 eV below r²SCAN+rVV10's, and its conduction-band bottom 0.21 eV above r²SCAN+rVV10's, whose gap is 1.62 eV with the supercell's settings. These values leave out spin–orbit coupling, which narrows the ground state's gap by 0.03 eV. Unless it is said below, a deep level stays put while those edges move, so its depth changes by that edge's shift.", "With r²SCAN+rVV10, VASP also relaxed the states that are stable or nearly so in a larger supercell, of 120 atoms whose images lie 14.8 Å apart, and corrected them likewise. That changed their energies by −0.07 eV at +1, −0.03 eV at 0, 0.00 eV at 0 with the hole trapped and −0.06 eV at −1. The results include those changes, while the structures, the relaxation that follows a capture and any other state's energy are the first cell's. Counting from the valence-band top, the first cell alone gave (+1/0) unsettled at 0.84 eV; (0/−1) at 0.98 eV.", "At a charge of +1, it has 3 S at 2.10 Å, where Sb had 3 S at 2.53 to 2.56 Å, and lies 0.5 Å off the site. At a charge of 0, with one unpaired electron and 64% of the atoms' spin on two S, it has 2 S at 2.05 Å, where Sb had 3 S at 2.53 to 2.56 Å (of which 1 S is now 2.99 Å away), and lies 0.5 Å off the site. At a charge of −1, it has 2 S at 2.06 to 2.09 Å, where Sb had 3 S at 2.53 to 2.56 Å (of which 1 S is now 3.26 Å away), and lies 0.5 Å off the site.", "At a charge of 0 the defect can capture an electron from the conduction-band bottom, which frees 1.20 eV. The atoms then move, by 4.3 amu^½ Å in mass-weighted distance, and give 0.42 eV to phonons, so the emission peaks at 0.78 eV. Of that relaxation, 0.13 eV is the correction for the cell's size, mostly for the ions' polarisation beyond it. The motion and its forces are only those within the cell. By the forces that set off that motion, the phonons' mean energy is 24 meV, and so the Huang–Rhys factor is 18. That makes the band 0.23 eV wide at half its height in the cold, and 0.36 eV at 300 K. The two states' parabolas cross 0.37 eV up, which is the classical barrier to capture without light. Any error in HSE06's gap passes into these energies. Stiff modes rule the phonons' mean energy, so the Huang–Rhys factor is a lower bound. In our tests in GaN, this method's emission peaks were 0.15 to 0.9 eV too low.", "The charge 0 is stable by only 0.01 eV, which is within this method's error, so it may not be stable at all. Only the nearest neighbours are listed, so longer bonds may be left out.", "The remaining notes are on the crystal's structure and ground state.", "Learned potentials relaxed some other structures of this formula and put them higher, and DFT didn't calculate them, so one may still be lower."]}, "run_times": {"this_property": ["Our DFT code, r²SCAN single point, 2 runs (20 atoms): 11 s (20 k-points) and 27 s (84 k-points) on 4 vCPUs (AMD EPYC).", "Our DFT code, r²SCAN single point with band energies, 2 runs (20 atoms, 20 k-points): 8 s (bands at 24 k-points) and 14 s (bands at 67 k-points) on 16 vCPUs (AMD EPYC).", "Our DFT code, r²SCAN single point with band energies (20 atoms, 48 k-points, bands at 4 k-points): 20 s on 4 vCPUs (AMD EPYC).", "Our DFT code, HSE06 single point with band energies (20 atoms, 24 k-points, bands at 7 k-points): 4.7 min on 16 vCPUs (AMD EPYC).", "Our DFT code, r²SCAN DFPT Γ-point phonons, permittivity and Born charges with their ground state (20 atoms, 36 k-points, further k-points of its own for the field's response): 95 s on 16 vCPUs (AMD EPYC).", "pydefect, finite-size charge corrections, 22 runs: 2 to 6 s each on 4 vCPUs (AMD EPYC), summing to 72 s.", "Its runs, timed or not, include those on the perfect crystal, and any on an element, but not those behind its hull of competing phases."]}}